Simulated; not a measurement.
{"formula": "RbPuSn2F8", "space_group": "P2/m", "property": "relaxed structure and formation energy", "method": {"name": "r²SCAN+rVV10", "program": "dft", "known_error": "On compounds of Pa to Cm in our tests, with or without rVV10, it missed over 50 measured formation enthalpies by 0.07 to 0.08 eV per atom and 147 volumes by 2.2% on average."}, "notes": ["A learned potential took the relaxation's first steps, and DFT finished it. No distortion of lower symmetry was looked for, except any that an order of spins or orbitals brings, so the crystal may be unstable against one.", "The values with spin–orbit coupling rest on a further run, with no atom moved and the spins started along c. All the others leave it out. With Pa to Cm we haven't tested the coupling's effect on the formation energy against measurement, and it can differ much between functionals and between programs.", "The hull is built from a list of measured and predicted phases of these elements, in the same method. Most of those were relaxed by a learned potential and then loosely by DFT, which in a few left the potential's cell as it was.", "In our tests the cohesive energies of Th to Cm missed by up to 1 eV per atom.", "The density takes Pu's mass number as 244.", "A label such as F1 counts that element's sites, in the structure's order.", "Our list of phases has no other structure of this formula, so none was compared.", "A partly filled 5f shell has several states in r²SCAN, and a calculation can end in one that is up to 0.1 eV per atom above the lowest, with another gap and another ranking of the magnetic orders.", "The moments on plutonium are the spins alone, without the orbital moment, which opposes the spin and is usually as large or larger. The real moments on plutonium, and their order, may be quite different, or they may vanish. With five 5f electrons plutonium's real moment is about 1 μB at most, and with six it is zero, so a larger spin here doesn't mean a larger real moment.", "Plutonium has no stable isotope, so this crystal is radioactive.", "With spin–orbit coupling a gap in r²SCAN+rVV10 is usually too narrow, so it needn't be nearer the real one than the gap without.", "r²SCAN+rVV10 can choose the wrong magnetic order, or give one to a crystal that really has none."], "caution": "Some of these results are doubtful; see the notes after them.", "structure": {"cell": {"a": 6.319, "b": 4.245, "c": 7.691, "beta": 93.13}, "sites": [["Rb", "1a", 0, 0, 0], ["Pu", "1c", 0, 0, 0.5], ["Sn", "2n", 0.4531, 0.5, 0.748], ["F", "2m", 0.2464, 0, 0.3057], ["F", "2m", 0.2986, 0, 0.7293], ["F", "2n", 0.1076, 0.5, 0.6396], ["F", "2n", 0.2972, 0.5, 0.9803]], "relaxed_in": "r²SCAN+rVV10", "before_relaxation": {"source": "a calculated one from the Alexandria database", "space_group": "P2/m", "cell": {"a": 6.332, "b": 4.308, "c": 8.544, "beta": 95.66}, "sites": [["Rb", "1a", 0, 0, 0], ["Pu", "1c", 0, 0, 0.5], ["Sn", "2n", 0.4619, 0.5, 0.7564], ["F", "2m", 0.2057, 0, 0.3049], ["F", "2m", 0.3019, 0, 0.723], ["F", "2n", 0.1825, 0.5, 0.5703], ["F", "2n", 0.2765, 0.5, 0.9478]]}}, "values": {"formation_energy_eV_per_atom": -3.082, "energy_above_hull_meV_per_atom": 81, "cohesive_energy_eV_per_atom": 4.63, "band_gap_eV": 1.27, "gap_is_direct": false, "least_direct_gap_eV": 1.32, "density_g_per_cm3": 5.79, "volume_Å3_per_atom": 17.17, "magnetic_order": "ferromagnetic", "kind_of_order_is_decided_in_this_method": false, "net_moment_μB_per_formula_unit": 5.0, "formation_energy_with_spin_orbit_eV_per_atom": -3.064, "band_gap_with_spin_orbit_eV": 1.03, "dimensions_of_bonding": 2, "is_polar": false, "nearest_neighbours_Å": {"Sn–F": 2.09, "Pu–F": 2.22, "Rb–F": 2.75}, "neighbours": {"Rb": "8 F (2 at 2.75, 4 at 2.84 and 2 at 2.89 Å) [distorted RbF₈ cube; 4 more F at 3.59 Å]", "Pu": "8 F (2 at 2.22, 4 at 2.46 and 2 at 2.51 Å) [PuF₈ hexagonal bipyramid]", "Sn": "5 F at 2.09 to 2.55 Å [2 more F at 2.89 Å]", "F1": "1 Pu at 2.22 Å and 1 Rb at 2.75 Å", "F2": "2 Sn at 2.34 Å, 1 Pu at 2.51 Å and 1 Rb at 2.89 Å", "F3": "1 Sn at 2.29 Å and 2 Pu at 2.46 Å", "F4": "2 Sn at 2.09 and 2.55 Å (114° apart) and 2 Rb at 2.84 Å"}, "shortest_distances_of_other_pairs_Å": {"Rb–Pu": 3.85, "Sn–Sn": 3.89, "Pu–Sn": 3.97}, "lowest_mixture_of_other_formulas": [{"formula": "RbSn2F5", "space_group": "P1", "share_of_atoms": 0.667, "formation_energy_eV_per_atom": -2.634, "structure_is_by_analogy": true}, {"formula": "PuF3", "space_group": "P6_3cm", "share_of_atoms": 0.333, "formation_energy_eV_per_atom": -4.221, "structure_is_by_analogy": true}], "energy_above_that_mixture_meV_per_atom": 81}, "notes_on_the_results": {"notes": ["Another state ties with parallel spins, which are shown by convention.", "The lowest orders that were compared lie within 1 meV per magnetic atom of each other, so in this method the crystal would order only below about 10 K, if at all, unless other pairs of spins couple more strongly.", "The crystal's relaxation moved far from the starting structure.", "Through its 8 F, Pu shares edges with 2 Pu and 4 Sn. Through its 5 F, Sn shares edges with 2 Pu and 1 Sn, and corners with 2 Sn (Sn–F–Sn 130°). That count leaves out Rb.", "The strongest bonds, judged by their lengths, form layers, and the shortest contact between those is Sn–F at 2.55 Å.", "The formation energy is relative to bcc Rb, distorted δ-Pu (not its usual form, antiferromagnetic in r²SCAN+rVV10, unlike the real metal), grey Sn and F₂ molecules.", "The magnetic order is undecided, since the lowest states are too close to rank with confidence.", "The gap depends on the order: in r²SCAN+rVV10 and on the same k-points, another state, with opposed spins and no net moment, has a gap that is 0.08 eV wider.", "The band gap is indirect, from the zone-boundary point k = (0.5, 0.5, 0) to the zone-boundary point k = (0.5, 0, 0). Both edges of the gap belong to the majority spin. The least direct gap within one spin lies at the zone-boundary point k = (0.5, 0, 0). r²SCAN puts the filled 5f levels of plutonium too high and the empty ones too low, so the real gap may be much wider than r²SCAN's, as it was by 1.5 to 2 eV in our tests of three dioxides. Here k is in the reciprocal axes of the conventional cell."]}, "run_times": {"relaxation_and_ground_state": ["The learned potential PET-OMat, first guess at the structure, which DFT may not use (12 atoms): 8 s on 4 vCPUs (AMD EPYC).", "r²SCAN+rVV10 single point, 10 runs (spin-polarised): from 29 s (12 atoms, 32 k-points, light settings) to 66 s (24 atoms, 16 k-points, light settings) on 4 vCPUs (Intel Xeon), summing to 8.0 min.", "r²SCAN+rVV10 single point, 9 runs (spin-polarised, light settings): from 14 s (24 atoms, 18 k-points) to 26 s (24 atoms, 45 k-points) on 16 vCPUs (Intel Xeon), summing to 3.1 min.", "r²SCAN+rVV10 relaxation, 7 runs (spin-polarised): from 44 s (12 atoms, 48 k-points, 2 steps) to 9.4 min (24 atoms, 3×3×3 k-mesh, 26 steps) on 16 vCPUs (Intel Xeon), summing to 22 min.", "r²SCAN+rVV10 single point with band energies, 2 runs (12 atoms, 210 k-points, spin-polarised): 55 s (bands at 102 k-points) and 60 s (bands at 31 k-points) on 16 vCPUs (Intel Xeon).", "r²SCAN+rVV10 single point with band energies (12 atoms, 32 k-points, bands at 18 k-points, spin-polarised): 77 s on 4 vCPUs (Intel Xeon).", "r²SCAN+rVV10+SOC single point with band energies, 2 runs (12 atoms, 32 k-points): 83 s (bands at 18 k-points) and 5.7 min (with a search for the band edges over many further k-points) on 16 vCPUs (Intel Xeon).", "Together these used 9.8 vCPU-hours."]}}